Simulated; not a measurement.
{"formula": "Cu6AlGe", "space_group": "Pmm2", "property": "optical response and colour of a metal", "method": {"name": "r²SCAN", "program": "dft", "known_error": "In our tests on 21 metals, its reflectance near 633 nm missed the measured one by 4 percentage points in the median, but by 19 to 28 in copper, TiN and AuAl₂, and in an earlier test by 38 in VN."}, "notes": ["The spectrum is that of independent particles, without local fields or spin–orbit coupling. The free electrons' damping isn't calculated, but taken as 0.1 eV. The transitions between bands are smeared by 0.1 eV, and their lifetimes, which would smooth peaks and dips, are left out.", "A reflectance is a flat surface's at normal incidence, and the colour is that of its mirror reflection in daylight. They and ε are means over polarisations. The film is free-standing and has that mean ε, and the sunlight is AM1.5G. The sphere is far smaller than the wavelength, and a value for a range is a mean over photon energy. The dip is the lowest clear local minimum from 390 to 750 nm, and its place is only rough.", "r²SCAN puts the filled d bands of Cu too high, so any transitions from them begin too low, in a true metal by some tenths of an eV.", "The lowest plasmon is taken as the first energy at which ε₁ rises through zero with an ε₂ under 2, or under 5 if that zero is sharp. The strongest peak of energy loss can lie far higher. Over 8 eV ε₁ often grazes zero, so the plasmon can be many eV wide, and another zero could have counted. Its energy hasn't been tested against measurement."], "structure": {"cell": {"a": 4.172, "b": 5.197, "c": 4.504}, "sites": [["Cu", "1a", 0, 0, 0], ["Cu", "1d", 0.5, 0.5, 0.3328], ["Cu", "2g", 0, 0.2498, 0.5008], ["Cu", "2h", 0.5, 0.2521, 0.8309], ["Al", "1b", 0, 0.5, 0.9916], ["Ge", "1c", 0.5, 0, 0.3317]], "relaxed_in": "r²SCAN", "starting_structure": "a calculated one from the Open Quantum Materials Database"}, "values": {"unscreened_plasma_energy_of_free_electrons_eV": 7.31, "least_unscreened_plasma_energy_over_polarisations_eV": 6.61, "polarisation_of_plasmon_and_onset": "along a", "lowest_plasmon_eV": 16.89, "interband_onset_eV": null, "reflectance_percent": {"450 nm": 59, "550 nm": 43, "633 nm": 66, "650 nm": 71}, "permittivity_at_633_nm": {"ε1": -7.1, "ε2": 6.7}, "dip_in_reflectance": {"wavelength_nm": 560, "reflectance_percent": 42}, "interband_ε2": {"0.5 eV": 89, "0.75 eV": 50, "1 eV": 23, "1.25 eV": 12, "1.5 eV": 7.8, "2 eV": 6.2, "3 eV": 10, "5 eV": 7.4}, "plasmonic_quality_−ε1/ε2_at_633_nm": 1.1, "colour_CIELAB": {"L*": 75, "a*": 12, "b*": -10, "C*": 15}, "sunlight_absorbed_by_an_opaque_piece_percent": 26, "daylight_through_a_10_nm_film_percent": 38, "width_of_hyperbolic_range_eV": 0.0, "absorption_of_a_small_sphere_in_water_um2_per_um3": {"400 to 700 nm": 21, "700 to 1350 nm": 2.3}, "mean_interband_ε2_from_800_to_2500_nm": 31}, "ground_state": {"method": "r²SCAN", "program": "dft", "energy_above_hull_meV_per_atom": 16, "magnetic_order": "none"}, "notes_on_the_results": {"notes": ["The free electrons' plasma energy is 7.31 eV (8.3 along a, 6.9 along b and 6.6 along c). The plasmon is given for light polarised along a, where the crystal conducts best. With the transitions between bands, the lowest plasmon lies at 16.89 eV, where that polarisation's ε₁ rises through zero and ε₂, with the free electrons' part, is 0.87.", "Up to 8 eV, the mean ε₂ of the transitions between bands has a local peak of 18 at 2.5 eV. For light polarised along a, the ε₂ of the transitions between bands is already over 1 at 0.3 eV, the lowest energy that is looked at, so no onset is given. A clear window, in which it stays under 1 just above the plasmon, is looked for only where the plasmon lies under 5 eV.", "At 633 nm, by axis, ε is −6.0 + 8.1i along a, −7.5 + 4.6i along b and −7.9 + 7.3i along c. Depending on the polarisation, it reflects 59% along a, 72% along b and 66% along c, a contrast of 13 points.", "Between 0.5 and 5 eV, a small sphere of it in water absorbs with its most prominent peak at 2.05 eV, where its cross-section for each volume is 32 μm² per μm³ and ε is −3.9 + 5.1i for the polarisation that absorbs most. By 5 eV that cross-section has risen further, to 69. The sphere's plasmon needs ε₁ near −3.5 and a small ε₂.", "From 2.16 eV to 2.47 eV, ε₁ is negative for one polarisation and positive for another. But to count as hyperbolic it has to be larger in size than ε₂ in both, and no such range is 0.05 eV wide. Within that stretch it comes nearest at 2.19 eV, where ε is −1.7 + 11i along a, 1.1 + 8.0i along b and −0.53 + 9.5i along c."]}, "run_times": {"this_property": ["r²SCAN single point with independent-particle optics (8 atoms, 588 k-points, 32 empty bands, k·p interpolation between the k-points): 46 min on 4 vCPUs (Intel Xeon 6975P-C)."]}}